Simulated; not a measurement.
{"formula": "Tl3Dy3HfS8", "space_group": "R-3m", "property": "Bader charges", "method": {"name": "r²SCAN+rVV10, with Bader's analysis of the density", "program": "our DFT code", "known_error": "In our tests on ten compounds of lanthanides with 4f in the core, our DFT code's charge on the lanthanide was 0.03 to 0.08 e higher than VASP's, and no other element's differed by more."}, "notes": ["A Bader charge is not an oxidation state: in a salt it's usually smaller, and in an alloy it also counts how the atoms share the space.", "Our own script averages the atoms' charges, and gives any maximum of the density on a bond between two like atoms of a non-metal or metalloid to those atoms.", "The values leave out spin–orbit coupling.", "The remaining notes are on the crystal's structure and ground state.", "Dy is calculated as trivalent, with its 4f electrons held in the core, so their moment and levels are left out. Its PAW file is pslibrary's, regenerated with an added f projector that was set by agreement with VASP.", "The gap in r²SCAN+rVV10 is typically 20 to 30% too narrow, by our tests.", "The ground state's values with spin–orbit coupling are our DFT code's without it, plus the changes that VASP finds in r²SCAN, since our DFT code can't add it with our PAW files that hold 4f electrons in the core."], "structure": {"cell": {"a": 7.809, "c": 22.543}, "sites": [["Tl", "9d", 0.5, 0, 0.5], ["Dy", "9e", 0.5, 0, 0], ["Hf", "3a", 0, 0, 0], ["S", "6c", 0, 0, 0.2667], ["S", "18h", 0.1575, 0.8425, 0.0643]], "relaxed_in": "r²SCAN+rVV10", "starting_structure": "a calculated one from the Alexandria database"}, "values": {"mean_charges_e": {"Tl": 0.65, "Dy": 1.94, "Hf": 2.26, "S": -1.25}, "mean_basin_volumes_Å3": {"Tl": 30.1, "Dy": 15.5, "Hf": 12.5, "S": 29.7}}, "ground_state": {"method": "r²SCAN+rVV10", "program": "our DFT code", "energy_above_hull_meV_per_atom": 9, "magnetic_order_without_4f_moments": "none"}, "notes_on_the_results": {"notes": ["The basins leave out 3% of the cell, where the density is under 0.001 electrons per bohr³."]}, "run_times": {"this_property": ["Our DFT code, r²SCAN+rVV10 single point with Bader charges (15 atoms, 100 k-points): 26 s on 4 vCPUs (AMD EPYC)."]}}